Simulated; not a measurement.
{"material": "amorphous Sb₂₅Ge₇Te₆₈", "nominal_atomic_percent": {"Ge": 7.0, "Sb": 25.0, "Te": 68.0}, "how_its_cells_were_made": "A learned potential (a NEP) cooled 6 melts of about 98 atoms (starting temperature 1200 K) at 0.7 to 2.1 K/ps, under 0.3 GPa, and another, PET-MAD, annealed them. VASP, in r²SCAN+rVV10 without spin, then relaxed each glass's atoms and volume at 0 K. The melts were cooled under a load, which was chosen to bring six trial glasses near their measured densities. So fast a quench leaves more disorder than a real glass has, and the composition may really crystallise or unmix.", "cells": 4, "density": {"method": "The volume that VASP's r²SCAN+rVV10 gave after the learned potential's quench.", "known_error": "It was about 4% under the measured density in 32 chalcogenide glasses and films.", "g_per_cm3": 5.79}, "thermal_conductivity": {"method": "Calculated by the harmonic theory of Allen and Feldman, in r²SCAN+rVV10 without spin, by our plane-wave PAW DFT code. That relaxed each cell's atoms again at its volume, to 0.003 eV/Å, and found its force constants by perturbation theory, at 300 eV and Γ. They were interpolated to 4×4×4 wavevectors, with the long-ranged forces of the Born charges. Those forces are left out in cells 1, 3 and 4, where the filled and empty levels at that k-point, which may be a defect's, lie within 0.5 eV, and the levels there are smeared by 0.05 eV. A mode's diffusivity sums its couplings to the others by the heat flux, and we gave that sum's delta function a Gaussian's standard deviation of 0.25 to 0.28 meV, which is four spacings of the lower half of the modes. The modes have Bose–Einstein statistics, and the structure is frozen at every temperature. Anharmonicity, the long free paths of sound waves, any electrons' heat and a film's interfaces are left out.", "known_error": "It usually reads low, and it failed its check on changes. For about 35 chalcogenide glasses and films at room temperature, it gave a median of about 0.75 of the measured value, and 0.6 to 1.15 for eight in ten. Most bulk selenides read about 0.7, as did Ge₂Sb₂Te₅, the best-measured film, while one laboratory's films and two Te-rich glasses mostly read high. It followed the changes among bulk Ge–Ga–Se glasses, but among like tellurides it did worse than assuming none. Other temperatures are unchecked, and many such glasses soften or crystallise below 600 K.", "numerical_tests": "In tests on about ten chalcogenide cells, another k-point moved the value at 300 K by up to 4%, and the recommended 500 eV by about 1% at most. Leaving out the Born charges' forces lowered it by 2 to 6%. VASP's force constants, with our own sum, gave 7% more in one cell. Twice the atoms moved GeSe₂'s by −1 ± 3%.", "cautions": ["Some of these results are doubtful; see the notes after them."], "at_300_k_w_per_m_k": 0.156, "its_standard_error_over_the_cells": 0.008, "by_cell_at_300_k_w_per_m_k": {"1": 0.157, "2": 0.144, "3": 0.143, "4": 0.179}, "thermal_diffusivity_at_300_k_mm2_per_s": 0.135, "by_temperature_w_per_m_k": {"100 K": 0.146, "150 K": 0.152, "200 K": 0.154, "250 K": 0.155, "300 K": 0.156, "400 K": 0.157, "500 K": 0.157, "600 K": 0.157}, "notes_on_the_results": {"cautions": ["In cells 2 and 4, some interpolated modes away from Γ are imaginary, and are left out."]}}, "minimum_thermal_conductivity": {"method": "Cahill and Pohl's formula, for comparison, with the speeds of sound from Voigt's averages of VASP's r²SCAN+rVV10 elastic constants. For those a learned potential proposed how the ions follow a strain.", "known_error": "It reads high. For about 35 chalcogenides, the value at 300 K was a median 1.3 times the measured one, and 1.1 to 2.1 for eight in ten. Such cells' Young's moduli average about 14% under the measured ones, so the speeds are probably a little low.", "longitudinal_and_transverse_speeds_km_per_s": [2.23, 1.17], "at_300_k_w_per_m_k": 0.23, "at_high_temperature_w_per_m_k": 0.24}, "thermodynamics": {"method": "Our harmonic sums over the same r²SCAN+rVV10 modes of our DFT code, at constant volume.", "known_error": "They weren't checked against measurements. They leave out anharmonicity, expansion, the glass transition and the configurational entropy.", "heat_capacity_j_per_g_k": {"100 K": 0.172, "150 K": 0.188, "200 K": 0.195, "250 K": 0.198, "300 K": 0.2, "400 K": 0.202, "500 K": 0.202, "600 K": 0.203}, "vibrational_entropy_at_300_k_j_per_k_and_mole_of_atoms": 50.3, "zero_point_energy_mev_per_atom": 17.1}, "vibrations": {"method": "Our sums over the same harmonic r²SCAN+rVV10 modes and Allen–Feldman diffusivities of our DFT code, with the cells pooled. A participation ratio is 1 where all atoms share a mode's energy equally.", "known_error": "They weren't checked against measurements. In four cells of various glasses, VASP's wavenumbers agreed within about 5 cm⁻¹ (root mean square). So small a cell describes the lowest band poorly, and overstates a localised mode's participation ratio.", "columns": ["per cent of the modes", "their mean diffusivity in mm²/s", "per cent of the conductivity at 300 K", "their mean participation ratio at Γ", "per cent of the infrared intensity at Γ, by the Born charges of cell 2"], "by_wavenumber_per_cm": {"0 to 20": [3.6, 0.503, 13.8, 0.41, 0.5], "20 to 40": [12.9, 0.273, 26.5, 0.5, 3.3], "40 to 60": [17.2, 0.188, 24.4, 0.51, 8.7], "60 to 80": [16.3, 0.135, 16.6, 0.45, 11.4], "80 to 100": [10.4, 0.082, 6.4, 0.29, 12.5], "100 to 120": [7.4, 0.052, 2.9, 0.19, 15.7], "120 to 140": [9.7, 0.062, 4.5, 0.25, 21.1], "140 to 160": [11.2, 0.047, 3.9, 0.23, 14.5], "160 to 180": [6.8, 0.02, 1.0, 0.13, 5.9], "180 to 200": [1.5, 0.001, 0.0, 0.03, 1.0], "200 to 220": [1.7, 0.001, 0.0, 0.02, 2.9], "220 to 240": [1.3, 0.001, 0.0, 0.02, 2.4]}}, "notes_on_the_results": {"remarks": ["1 of the 6 melts showed Bragg peaks at first, and ended amorphous only when cooled again, faster.", "2 of the 6 melts ended with crystallites or stacked layers, and are left out."]}, "run_times": ["r²SCAN+rVV10 relaxation, perturbation theory and Allen–Feldman sums in our DFT code, 3 runs (97 to 103 atoms): 1,268 to 3,366 s each on 16 vCPUs (AMD EPYC).", "r²SCAN+rVV10 relaxation, perturbation theory with a field and Allen–Feldman sums in our DFT code (97 atoms): 4,002 s on 16 vCPUs (AMD EPYC)."]}